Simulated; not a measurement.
{"formula": "NaPTeO5", "space_group": "P-1", "property": "electronic permittivity and Born charges", "method": {"name": "HSE06 perturbation theory, with the ions held, on the structure from r²SCAN", "program": "dft", "known_error": "In our tests of HSE06 on 19 crystals without moments, the electronic permittivity was typically 2% from the measured one, and at worst 35% too low."}, "notes": ["The indices and the reflectance, at normal incidence, hold well below the gap and above the vibrations, and the polarisability is by Clausius and Mossotti's relation. A single permittivity is a mean over directions, and the single index and the reflectance follow from the mean electronic permittivity. The principal indices are listed lowest first, and the birefringence is their spread.", "Tensors have x along a and y in the plane of a and b, and a Born tensor is that of the atom at its site's listed position, with a row for each direction of the field. An element's sites are numbered in the structure's order.", "The structure's stability wasn't tested in HSE06.", "The values leave out spin–orbit coupling.", "The remaining notes are on the crystal's structure and ground state.", "The gap in r²SCAN is typically 20 to 30% too narrow, by our tests."], "caution": "Some of these results are doubtful; see the notes after them.", "structure": {"cell": {"a": 5.637, "b": 6.529, "c": 6.834, "alpha": 103.14, "beta": 106.66, "gamma": 109.38}, "sites": [["Na", "2i", 0.1738, 0.3567, 0.1219], ["P", "2i", 0.1777, 0.3633, 0.6748], ["Te", "2i", 0.3804, 0.9443, 0.7448], ["O", "2i", 0.0396, 0.6419, 0.2397], ["O", "2i", 0.0508, 0.2121, 0.4253], ["O", "2i", 0.2612, 0.9326, 0.9795], ["O", "2i", 0.3739, 0.6099, 0.7012], ["O", "2i", 0.3769, 0.2755, 0.8015]], "relaxed_in": "r²SCAN", "starting_structure": "a calculated one from the Open Quantum Materials Database"}, "values": {"electronic_permittivity": 3.16, "refractive_index": 1.78, "principal_refractive_indices": [1.609, 1.852, 1.863], "birefringence": 0.254, "reflectance_below_the_gap": 0.078, "electronic_polarisability_Å3_per_formula_unit": 10.6, "electronic_permittivity_tensor": [[2.84, -0.21, 0.33], [-0.21, 3.39, 0.09], [0.33, 0.09, 3.26]], "born_charges_e": [{"site": "Na", "mean": 1.17, "tensor": [[1.3, 0.06, -0.08], [0.05, 1.1, 0.03], [-0.05, 0.04, 1.11]]}, {"site": "P", "mean": 3.95, "tensor": [[3.14, -0.43, 1.2], [-0.23, 4.66, -0.36], [0.34, 0.56, 4.04]]}, {"site": "Te", "mean": 4.61, "tensor": [[3.37, -0.99, 1.09], [-1.09, 5.55, 0.68], [1.14, 0.28, 4.89]]}, {"site": "O1", "mean": -1.54, "tensor": [[-1.75, -0.14, 0.14], [-0.09, -1.36, 0.07], [0.18, -0.09, -1.52]]}, {"site": "O2", "mean": -2.02, "tensor": [[-1.76, -0.28, -1.0], [-0.21, -1.27, -0.46], [-0.98, -0.67, -3.04]]}, {"site": "O3", "mean": -1.73, "tensor": [[-1.22, 0.01, -0.65], [-0.09, -0.99, 0], [-0.12, 0.3, -2.97]]}, {"site": "O4", "mean": -2.22, "tensor": [[-1.1, 0.39, -0.16], [-0.06, -4.4, -0.28], [-0.07, -0.78, -1.15]]}, {"site": "O5", "mean": -2.21, "tensor": [[-1.98, 1.38, -0.55], [1.72, -3.28, 0.33], [-0.44, 0.36, -1.37]]}]}, "ground_state": {"method": "r²SCAN", "program": "dft", "energy_above_hull_meV_per_atom": 0, "magnetic_order": "none"}, "notes_on_the_results": {"notes": ["Those differ slightly, which adds to the error of any difference between the runs, and can by itself fail a check.", "The field's k-mesh was a little too coarse. So HSE06's response is corrected by two thirds of the change that r²SCAN shows from that mesh to a converged one, since HSE06's electronic permittivity changed by about that share in our tests. Uncorrected, the mean electronic permittivity is 3.14."]}, "run_times": {"this_property": ["HSE06 single point (16 atoms, 12 k-points): 8 s on 16 vCPUs (AMD EPYC).", "HSE06 DFPT permittivity and Born charges with their ground state (16 atoms, 12 k-points): 6.5 min on 16 vCPUs (AMD EPYC).", "r²SCAN DFPT permittivity and Born charges with their ground state (16 atoms, 12 k-points): 29 s on 16 vCPUs (AMD EPYC).", "r²SCAN DFPT permittivity and Born charges with their ground state (16 atoms, 48 k-points, further k-points of its own for the field's response): 15 s on 16 vCPUs (AMD EPYC).", "Together these used 2.0 vCPU-hours."]}}